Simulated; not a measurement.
{"formula": "Ir4Al", "space_group": "I4/m", "property": "electric field gradients and quadrupole couplings", "method": {"name": "r²SCAN", "program": "dft", "known_error": "These runs use's own PAW data, which differ from the ground state's."}, "notes": ["The gradients are for atoms at rest. Vzz is the tensor's principal value of largest size. A coupling is the size of eQVzz/h, for the isotope's tabulated quadrupole moment Q (Stone, IAEA, INDC(NDS)-0833, 2021).", "Spin–orbit coupling is left out, which can move the gradients at and beside Ir. In our tests it moved some heavy elements' by next to nothing, and Bi's in Bi₂Se₃ by over half."], "caution": "Some of these results are doubtful; see the notes after them.", "values": {"sites": {"Ir": {"Vzz_1e21_V_per_m2": 7.41, "asymmetry": 0.66, "Vzz_axis": "at right angles to c", "isotope": "191Ir", "quadrupole_coupling_size_MHz": 146, "highest_NQR_line_MHz": 78.3}, "Al": {"Vzz_1e21_V_per_m2": 0.38, "asymmetry": 0.0, "isotope": "27Al", "quadrupole_coupling_size_MHz": 1.36, "highest_NQR_line_MHz": 0.407}}}, "structure": {"cell": {"a": 6.041, "c": 3.861}, "sites": [["Ir", "8h", 0.1959, 0.3975, 0], ["Al", "2a", 0, 0, 0]], "relaxed_in": "r²SCAN", "starting_structure": "a calculated one from the Alexandria database"}, "ground_state": {"method": "r²SCAN", "program": "dft", "energy_above_hull_meV_per_atom": 87, "magnetic_order": "none"}, "notes_on_the_results": {"notes": ["By Löwdin's projections in the DFT code, Ir's d orbitals hold 7.93 electrons, and dxy + dx²−y² − (dxz + dyz)/2 − dz² is 0.00, with z along the axis of Vzz. These counts move charge from anions to cations, so they compare only between sites with like neighbours, and to about 0.03 electron. A positive imbalance makes Vzz more positive, but uneven p orbitals, which aren't counted, often outweigh it.", "The gradient at Ir is less sure than the known error says.", "At Al, a coarser mesh of k-points may change the gradient by up to a quarter, or by 0.04 × 10²¹ V/m² where it is small."]}, "run_times": {"this_property": ["r²SCAN single point with electric field gradients (5 atoms, 5,625 k-points): 46 s on 4 vCPUs (Intel Xeon).", "r²SCAN single point with electric field gradients on a coarser k-mesh as a check (5 atoms, 2,916 k-points): 32 s on 4 vCPUs (Intel Xeon).", "r²SCAN single point (5 atoms, 1,215 k-points): 11 s on 4 vCPUs (AMD EPYC).", "Together these used 5.9 vCPU-minutes."]}}